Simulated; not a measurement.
{"formula": "Ni3B7O13I", "space_group": "F-43c", "property": "altermagnetism and spin splitting", "method": {"name": "r²SCAN+U (U = 2.4 eV on Ni)", "program": "dft", "known_error": "Its classing of a given order agreed with a second analysis for all 137 antiferromagnets in our tests, and r²SCAN overstated the largest splitting by 40% in the one metal that we set against photoemission (Yang et al., arXiv:2405.12575)."}, "notes": ["In the calculated order, spins are opposed in half of the Ni–Ni pairs at 4.26 Å and in all at 6.03 Å. The real crystal's pattern can be another.", "The remaining notes are on the crystal's structure and ground state.", "In our tests on oxides of divalent Mn or Ni, the gap in r²SCAN with a U was mostly too narrow, by up to 1.8 eV.", "With spin–orbit coupling a gap in r²SCAN+U is usually too narrow, so it needn't be nearer the real one than the gap without.", "r²SCAN+U can choose the wrong magnetic order, or give one to a crystal that really has none."], "caution": "The crystal's structure or ground state is in some doubt; see the notes after the results.", "structure": {"cell": {"a": 12.051}, "sites": [["Ni", "24c", 0, 0.25, 0.25], ["B", "24d", 0.25, 0, 0], ["B", "32e", 0.0801, 0.0801, 0.0801], ["O", "8a", 0, 0, 0], ["O", "96h", 0.0183, 0.0977, 0.1799], ["I", "8b", 0.25, 0.25, 0.25]], "relaxed_in": "r²SCAN+U (U = 2.4 eV on Ni)", "starting_structure": "a calculated one from the Materials Project"}, "values": {"is_altermagnet": true, "largest_spin_moment_within_a_sphere_μB": 1.69, "wave_type": "g", "mean_splitting_in_the_top_1_eV_of_filled_states_eV": 0.009, "mean_splitting_in_the_bottom_1_eV_of_empty_states_eV": 0.0, "largest_splitting_in_those_filled_states_eV": 0.093, "is_clearly_below_other_sorts_of_order": true, "best_other_order_less_best_altermagnet_meV_per_magnetic_atom": 1.0}, "ground_state": {"method": "r²SCAN+U", "program": "dft", "energy_above_hull_meV_per_atom": 0, "magnetic_order": "antiferromagnetic"}, "notes_on_the_results": {"notes": ["It is an altermagnet, of g-wave type. No translation or inversion takes one spin's atoms to the other's, but a glide reflection does. So the two spins' bands are split, with a sign that changes across four surfaces through Γ. Of the orders that were searched, the best that isn't an altermagnet lies 1 meV per Ni higher. That compares the best order of each sort on the structure and k-points of the search's rougher runs, and so leaves out what each gains by relaxing. An order that alternates from cell to cell is no altermagnet. For each of the 3 distinct ways to double the cell, the one that is most like this order was also run, with no atom moved from this order's own relaxed structure. The lowest of those, which alternates across the (100) planes, lies 9.4 meV per Ni higher. The energy that is given for the best other order counts the lowest of the doubled cells too.", "The splittings leave out spin–orbit coupling, and are between each band and the same band of the other spin at its k-point. A mean splitting is over a mesh of 251 k-points that is skewed to keep off the planes where symmetry allows no splitting. The largest splitting found in the top 1 eV of the filled states is 0.093 eV, between −0.69 and −0.60 eV from the valence top, at a point near k = (0.58, 0.26, 0.2). Bands are paired in order of energy, which understates a splitting where they cross. Here k is in the reciprocal axes of the conventional cell.", "The remaining notes are on the crystal's structure and ground state.", "The ground state's band edges weren't searched for again with spin–orbit coupling, so its gap with that may be too wide."]}, "run_times": {"this_property": ["r²SCAN+U single point with band energies (48 atoms, 5×5×5 k-mesh, bands at 125 k-points, spin-polarised): 2.0 min on 16 vCPUs (AMD EPYC).", "r²SCAN+U single point, 4 runs (spin-polarised): from 29 s (48 atoms, 4×4×4 k-mesh) to 2.2 min (96 atoms, 32 k-points) on 16 vCPUs (Intel Xeon), summing to 6.4 min.", "Together these used 2.2 vCPU-hours."]}}